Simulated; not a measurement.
{"formula": "Ba2AuGeSi2", "space_group": "Fmmm", "property": "relaxed structure and formation energy", "method": {"name": "r²SCAN", "program": "dft", "known_error": "On alloys and other crystals with few anions or none in our tests, it missed measured formation enthalpies by 0.05 eV per atom and volumes by 1.5% on average. Its competing phases and elements may have used any of our builds. Put on one zero, their energies agreed within 0.13 meV per atom in nine of ten, but about one magnetic run in fifty ended in another state."}, "notes": ["A learned potential took the relaxation's first steps, and DFT finished it. No distortion of lower symmetry was looked for, except any that an order of spins or orbitals brings, so the crystal may be unstable against one.", "The values with spin–orbit coupling rest on a further run, with no atom moved. All the others leave it out.", "The hull is built from a list of measured and predicted phases of these elements, in the same method. Most of those were relaxed by a learned potential and then loosely by DFT, which in a few left the potential's cell as it was.", "In our tests the cohesive energies of 22 transition metals missed by 0.4 eV per atom on average, and a compound carries its elements' errors in proportion.", "The states at the Fermi level are averaged over about 0.1 eV.", "A label such as Ba1 counts that element's sites, in the structure's order.", "The formation energy is relative to bcc Ba, fcc Au, diamond Ge and diamond Si.", "Our list of phases has no other structure of this formula, so none was compared."], "values": {"formation_energy_eV_per_atom": -0.682, "energy_above_hull_meV_per_atom": 0, "cohesive_energy_eV_per_atom": 4.13, "band_gap_eV": 0.0, "states_at_fermi_level_per_eV_per_atom": 0.15, "unenhanced_sommerfeld_coefficient_mJ_per_K2_per_mol_of_atoms": 0.35, "density_g_per_cm3": 6.21, "volume_Å3_per_atom": 26.76, "magnetic_order": "none", "formation_energy_with_spin_orbit_eV_per_atom": -0.692, "band_gap_with_spin_orbit_eV": 0.0, "states_at_fermi_level_with_spin_orbit_per_eV_per_atom": 0.16, "dimensions_of_bonding": 3, "is_polar": false, "nearest_neighbours_Å": {"Si–Si": 2.38, "Ge–Si": 2.46, "Au–Si": 2.47, "Ba–Ge": 3.45}, "neighbours": {"Ba1": "4 Ge at 3.55 Å, 4 Si at 3.56 Å, 4 Au at 3.56 Å and 6 Ba at 4.30 Å", "Ba2": "2 Ge at 3.45 Å, 8 Si (4 at 3.46 and 4 at 3.56 Å), 2 Au at 3.50 Å and 6 Ba at 4.30 Å", "Au": "2 Si at 2.47 Å, 1 Ge at 2.64 Å and 6 Ba (2 at 3.50 and 4 at 3.56 Å)", "Ge": "2 Si at 2.46 Å, 1 Au at 2.64 Å and 6 Ba (2 at 3.45 and 4 at 3.55 Å)", "Si": "1 Si at 2.38 Å, 1 Ge at 2.46 Å, 1 Au at 2.47 Å and 6 Ba (2 at 3.46 and 4 at 3.56 Å)"}, "lowest_mixture_of_other_formulas": [{"formula": "Ba2AuSi3", "space_group": "Fddd", "share_of_atoms": 0.667, "formation_energy_eV_per_atom": -0.658, "structure_is_by_analogy": true}, {"formula": "Ba2AuGe3", "space_group": "Fmmm", "share_of_atoms": 0.333, "formation_energy_eV_per_atom": -0.731, "structure_is_from": "OQMD"}], "energy_above_that_mixture_meV_per_atom": 0}, "structure": {"cell": {"a": 8.598, "b": 10.033, "c": 14.893}, "sites": [["Ba", "8f", 0.25, 0.25, 0.25], ["Ba", "8h", 0, 0.2451, 0], ["Au", "8i", 0, 0, 0.3399], ["Ge", "8i", 0, 0, 0.1626], ["Si", "16n", 0.2478, 0, 0.08]], "relaxed_in": "r²SCAN", "before_relaxation": {"source": "a calculated one from the Open Quantum Materials Database", "space_group": "Fmmm", "cell": {"a": 8.667, "b": 10.041, "c": 15.019}, "sites": [["Ba", "8f", 0.25, 0.25, 0.25], ["Ba", "8h", 0, 0.2449, 0], ["Au", "8i", 0, 0, 0.339], ["Ge", "8i", 0, 0, 0.1616], ["Si", "16n", 0.2486, 0, 0.0795]]}}, "notes_on_the_results": {"notes": ["No moments survive from a start with parallel spins.", "It has no gap, as the valence and conduction bands overlap, by at least 0.54 eV.", "With spin–orbit coupling it has no gap, as the valence and conduction bands overlap by at least 0.46 eV. Without it there is none, as they overlap by at least 0.54 eV. The two overlaps come from different k-points, so a change in them needn't all be the coupling's."]}, "run_times": {"relaxation_and_ground_state": ["The learned potential PET-MAD, first guess at the structure, which DFT may not use (12 atoms): 17 s on 4 vCPUs (AMD EPYC).", "r²SCAN single point, 3 runs (12 atoms): from 15 s (32 k-points, spin-polarised) to 26 s (96 k-points, spin-polarised, light settings) on 4 vCPUs (AMD EPYC), summing to 57 s.", "r²SCAN single point (12 atoms, 288 k-points): 11 s on 16 vCPUs (AMD EPYC).", "r²SCAN relaxation (12 atoms, 147 k-points, 5 steps): 13 s on 16 vCPUs (AMD EPYC).", "r²SCAN single point with band energies, 2 runs (12 atoms, 144 k-points): 19 s (bands at 137 k-points) and 29 s (bands at 394 k-points) on 16 vCPUs (AMD EPYC).", "r²SCAN single point with band energies, 2 runs (12 atoms, 144 k-points): 22 s (bands at 19 k-points) and 26 s (bands at 15 k-points) on 4 vCPUs (AMD EPYC).", "r²SCAN single point with density of states (12 atoms, 75 k-points, 600-point k-mesh for the density of states): 14 s on 16 vCPUs (AMD EPYC).", "r²SCAN+SOC single point with density of states (12 atoms, 75 k-points, 600-point k-mesh for the density of states): 40 s on 16 vCPUs (AMD EPYC).", "r²SCAN+SOC single point with band energies (12 atoms, 75 k-points, bands at 10 k-points): 13 s on 16 vCPUs (AMD EPYC).", "Together these used 45 vCPU-minutes."]}}